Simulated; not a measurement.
{"formula": "Cu3TeS", "space_group": "P2_1/m", "property": "band gap", "method": {"name": "HSE06, without phonons or spin–orbit coupling", "program": "dft", "known_error": "In our tests HSE06 closed several narrow gaps, of up to 0.3 eV, and an optical one of 0.75 eV. A zero can also be false where the real crystal has a lower symmetry."}, "notes": ["The calculation keeps the crystal's symmetry, so it could miss a gap that needs orbitals or charges to order, or atoms to pair."], "caution": "The crystal's structure or ground state is in some doubt; see the notes after the results.", "values": {"band_gap_eV": 0.0, "band_gap_with_spin_orbit_eV": null}, "structure": {"cell": {"a": 5.409, "b": 4.105, "c": 8.151, "beta": 90.73}, "sites": [["Cu", "2e", 0.0055, 0.25, 0.3075], ["Cu", "2e", 0.4966, 0.25, 0.3069], ["Cu", "2e", 0.5769, 0.25, 0.8832], ["Te", "2e", 0.2446, 0.25, 0.604], ["S", "2e", 0.2419, 0.25, 0.0852]], "relaxed_in": "r²SCAN+rVV10", "starting_structure": "a calculated one from the Alexandria database"}, "ground_state": {"method": "r²SCAN+rVV10", "program": "dft", "energy_above_hull_meV_per_atom": 78, "band_gap_eV": 0.0, "band_gap_with_spin_orbit_eV": 0.0, "magnetic_order": "none"}, "notes_on_the_results": {"notes": ["HSE06 with spin–orbit coupling wasn't run, since so plain a metal would have no gap with it either.", "The remaining notes are on the crystal's structure and ground state.", "The crystal's relaxation moved far from the starting structure.", "The crystal's strongest bonds, judged by their lengths, formed layers before its relaxation, and now form a three-dimensional network.", "Started from a learned potential's guess instead, DFT relaxes the crystal into another form, with space group P2_1/m and 18.81 Å³ per atom, which is 19 meV per atom lower, and which the energy above the hull doesn't count."]}, "run_times": {"this_property": ["HSE06 single point with band energies (10 atoms, 105 k-points, bands at 13 k-points): 55 s on 16 vCPUs (Intel Xeon).", "HSE06 single point (10 atoms, 105 k-points): 38 s on 16 vCPUs (Intel Xeon).", "Together these used 25 vCPU-minutes."]}}